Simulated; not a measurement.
{"formula": "Y4Pd2InGe4", "space_group": "C2/m", "property": "plasma frequency and Fermi velocity", "method": {"name": "r²SCAN", "program": "The DFT code and BoltzTraP2 26.3.1", "known_error": "In our tests on 28 metals, its plasma frequencies missed the measured ones by 13% in the median and were mostly too high, most of all in the magnets Fe and FeSn, at 1.7 and 2.6 times the measured."}, "notes": ["BoltzTraP2 interpolated the bands from 787 irreducible k-points. The sums over the Fermi surface are at 300 K, without spin–orbit coupling. The plasma frequency is Drude's, unscreened. All electrons are taken to have one mean free path λ, which isn't calculated. Correlations that make electrons heavier are left out."], "values": {"plasma_frequency_eV": 2.14, "rms_fermi_velocity_1e5_m_per_s": 3.76, "resistivity_times_mean_free_path_1e-16_ohm_m2": 43.6, "lowest_plasma_frequency_eV": 1.45, "highest_plasma_frequency_eV": 2.82, "resistivity_times_mean_free_path_along_best_axis_1e-16_ohm_m2": 27.0, "resistivity_times_mean_free_path_along_worst_axis_1e-16_ohm_m2": 84.5}, "structure": {"cell": {"a": 15.818, "b": 4.249, "c": 7.153, "beta": 107.78}, "sites": [["Y", "4i", 0.3444, 0, 0.0763], ["Y", "4i", 0.4128, 0, 0.6197], ["Pd", "4i", 0.2191, 0, 0.6301], ["In", "2a", 0, 0, 0], ["Ge", "4i", 0.0621, 0, 0.6577], ["Ge", "4i", 0.1921, 0, 0.2386]], "relaxed_in": "r²SCAN", "starting_structure": "a calculated one, made by putting other elements into a structure from the Materials Project or the Crystallography Open Database and relaxing it with the learned potential PET-OMat"}, "ground_state": {"method": "r²SCAN", "program": "dft", "energy_above_hull_meV_per_atom": 0, "magnetic_order": "none"}, "notes_on_the_results": {"notes": ["The plasma frequency is 2.82 eV along b, 1.92 at 21° from [101] and 1.45 at 21° from [10−1], with a root mean square of 2.14. On their own k-mesh, these sums have 0.26 states per eV and atom at the Fermi level.", "The resistivity times λ is 27.0 × 10⁻¹⁶ Ω m² along b, 50.5 at 19° from [101] and 84.5 at 24° from [10−1], with a harmonic mean of 43.6."]}, "run_times": {"this_property": ["r²SCAN single point with band energies, 5 runs (11 atoms, 200 k-points): from 13 s (bands at 112 k-points) to 34 s (bands at 787 k-points) on 16 vCPUs (AMD EPYC), summing to 1.7 min.", "BoltzTraP2, band interpolation and Boltzmann transport, 3 runs (11 atoms, 6 bands): from 3 s (112 irreducible k-points) to 7 s (787 irreducible k-points) on 4 vCPUs (AMD EPYC), summing to 13 s.", "Together these used 28 vCPU-minutes."]}}